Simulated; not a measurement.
{"step": "CH3CH2C(O)CHCHCHCH* + O* → CH3CHC(O)CHCHCHCH* + OH*", "face": "Ni(111)", "about": "Part of a network of reactions for the thermal atomic layer deposition of Ni on itself. The slab was cut from the crystal at rev-vdW-DF2's lattice (a = 3.497 Å), and is 6.1 Å thick, with its lowest 50% of atoms held. It's a magnet in rev-vdW-DF2, with up to 0.7 μB on an atom, and the learned potentials that proposed its structures take no spin. In rev-vdW-DF2's tests of this slab with Cl, CO and an adatom, a finer k-mesh than the energies' moved an energy of adsorption by up to 0.01 eV (0.8%), a wider cell (where the site was the same) by 0.007 eV (0.4%), and more held layers by 0.01 eV (0.6%), where the percentages are of those energies' mean size. r²SCAN+rVV10 makes the clean slab a stronger magnet than rev-vdW-DF2 does (0.81 μB an atom against 0.65), and can stand apart on it: counted from CH₄ and H₂, it puts a C atom 0.48 eV higher, against at most 0.13 on the pure metals without spin.", "method": "Plane-wave PAW DFT in our DFT code. rev-vdW-DF2 made the structures and vibrations, from starts that learned potentials proposed, and r²SCAN+rVV10, optB88-vdW and RPBE are single points on those structures. optB88-vdW is close kin to rev-vdW-DF2, so their agreement shows little, and RPBE has no dispersion, so it binds large fragments too weakly. A star marks what is adsorbed. Each fragment is alone in its cell on a clean face, where a film that grows is crowded and rough. Energies are electronic, with no zero-point energy unless they say so. The slab is Ni64, with its lowest 32 atoms held, in a cell of 0.85 nm² by 25 Å, with a dipole correction. Its k-mesh is 2×2 shifted for structures and 3×3 shifted for energies, which are extrapolated from a Gaussian smearing of 0.2 eV. Each energy had a search for lower electronic states. rev-vdW-DF2's also tested for a magnet, and the other methods have spin only where it found one. Wavenumbers are with the slab held still, so by the reduced mass the stretch of a bond to one of its atoms is too low, by up to about half where that atom is much the lighter. Reactants and products are each at their lowest found, and apart, from runs that aren't among those timed here. Atoms count as bonded within 1.22 times the sum of their covalent radii plus 0.1 Å, and hollows of different stacking aren't told apart.", "search": "The learned potential PET-MAD began 18 scans and 40 guesses with the bonds half made, and refined the lowest, which it also tried at 24 other places. Another learned potential climbed from 32 copies of the lowest tops. DFT tried 4 of the lowest paths, and a lower one may exist. Moves between sites and conformers are taken to be faster than the step. One calculator jumped between all these structures, which is the likely cause of any warning on its trajectory's energy.", "known_errors": ["Against 15 barriers of small molecules on Ru, Rh, Ir and NiAl, derived from measurements (three are those of functionals that match molecular beams, one of them RPBE), the mean absolute error was 0.41 eV (46% of the mean size) in rev-vdW-DF2, 0.50 (55%) in r²SCAN+rVV10, 0.35 (39%) in optB88-vdW and 0.16 (18%) in RPBE. On average rev-vdW-DF2 put the 7 from the gas 0.56 eV (77%) too low, the 5 splittings on the surface 0.29 eV (31%) too low and the 3 recombinations 0.28 eV (22%) too high. In rev-vdW-DF2, 29 differences between them of over 0.2 eV (0.87 on average) were 58% off, and 86% had the right sign. So rev-vdW-DF2 missed our pass mark (0.2 eV and 25%, with differences under 50% off and 85% right in sign). RPBE met it. Trends between faces are barely tested. No measured case had a halogen, a precursor or a large ligand, or was on Mo or a silicide.", "A random 162 steps were searched again on PET-MAD alone, about three times as hard and from another seed. In rev-vdW-DF2 its top was over 0.1 eV lower (about 14% of a typical barrier) in 24, and that much higher in 11. Only 10 of the lower ones were converged saddles that lead to the products, and those were at most 0.5 eV lower.", "As a test of the program alone, VASP made r²SCAN+rVV10 single points on the same structures for 1099 steps of smaller fragments without spin. Its barriers differed from our DFT code's by a mean 0.004 eV (0.6% of their mean size), and by at most 0.03."], "outcome": "The top is a saddle that was converged on DFT's forces, with a negative curvature along its mode. DFT relaxations from its two sides gave the structures before and after it. Those could stop at 0.05 eV/Å, so either may be a shelf and no true minimum.", "top_above_the_reactants_eV": {"rev-vdW-DF2": 0.8, "r²SCAN+rVV10": 0.67, "optB88-vdW": 0.81, "RPBE": 0.75, "range": "0.14 eV, 18% of their mean size (0.14 eV without RPBE)"}, "reaction_energy_eV": {"rev-vdW-DF2": 0.04, "r²SCAN+rVV10": -0.22, "optB88-vdW": 0.07, "RPBE": 0.22, "range": "0.44 eV, 320% of their mean size (0.29 eV without RPBE)", "signs": "differ"}, "rates": {"about": "By transition-state theory, at kT/h over the highest in free energy of the top and the two sides, with no tunnelling, diffusion or count of equivalent paths. Where two fragments meet, a constant is per site, and is to be multiplied by both coverages. The adsorbate's atoms vibrate harmonically on a rigid slab, with imaginary modes and those under 50 cm⁻¹ raised to that, which understates the entropy of what is loosely bound.", "°C": [200, 300, 400], "forward": {"rev-vdW-DF2_zero_point_change_to_the_top_eV": -0.14, "rev-vdW-DF2_prefactor_over_the_top_at_300_°C_per_s": "3.1e+12", "log10_rate_constant_per_s": {"rev-vdW-DF2": [5.4, 6.6, 7.5], "r²SCAN+rVV10": [6.7, 7.8, 8.5], "optB88-vdW": [5.3, 6.6, 7.5], "RPBE": [5.9, 7.1, 7.9], "range": [1.4, 1.2, 1.0], "range_without_RPBE": [1.4, 1.2, 1.0]}}, "backward": {"rev-vdW-DF2_zero_point_change_to_the_top_eV": -0.12, "rev-vdW-DF2_prefactor_over_the_top_at_300_°C_per_s": "4.0e+12", "log10_rate_constant_per_s": {"rev-vdW-DF2": [5.8, 7.0, 7.8], "r²SCAN+rVV10": [4.4, 5.8, 6.8], "optB88-vdW": [6.0, 7.2, 8.0], "RPBE": [8.2, 9.0, 9.5], "range": [3.8, 3.2, 2.7], "range_without_RPBE": [1.6, 1.4, 1.2]}}}, "in_rev-vdW-DF2": {"apart": {"CH3CH2C(O)CHCHCHCH*": "C to 3 Ni; C to 1 Ni (×4); O to 1 Ni", "O*": "O to 3 Ni", "CH3CHC(O)CHCHCHCH*": "C to 3 Ni; C to 1 Ni (×5); O to 1 Ni", "OH*": "O to 3 Ni"}, "along_the_path": {"before": {"eV_against_the_top_on_the_structures_mesh": -0.73, "parting_C11–H12_Å": 1.11, "forming_H12–O18_Å": 2.31, "bonded": "C to 3 Ni (×2); C to 1 Ni (×2); H to 1 Ni; O to 1 Ni; O to 3 Ni"}, "top": {"eV_against_the_top_on_the_structures_mesh": 0.0, "parting_C11–H12_Å": 1.51, "forming_H12–O18_Å": 1.15, "bonded": "C to 3 Ni (×2); C to 1 Ni (×2); O to 1 Ni; O to 3 Ni"}, "after": {"eV_against_the_top_on_the_structures_mesh": -0.04, "parting_C11–H12_Å": 1.88, "forming_H12–O18_Å": 1.02, "bonded": "C to 3 Ni (×2); C to 1 Ni (×2); O to 1 Ni; O to 3 Ni"}}, "at_the_top": {"bonds_to_the_slab_Å": {"C1–Ni(s)": [1.89, 2.03, 2.1], "C3–Ni(s)": [2.02], "C5–Ni(s)": [2.19, 2.27, 2.32], "C7–Ni(s)": [2.05], "O10–Ni(s)": [1.94], "O18–Ni(s)": [1.9, 1.92, 1.92]}, "own_bonds_Å": {"C1–C3": 1.42, "C3–C5": 1.45, "C5–C7": 1.44, "C7–C9": 1.46, "C9–O10": 1.3, "C9–C11": 1.41, "C11–C14": 1.5, "H12–O18": 1.15}, "bader_charge_e": -1.56, "bader_charges_e": {"C1": -0.36, "C3": -0.09, "C5": -0.16, "C7": -0.11, "C9": 0.71, "O10": -1.1, "C11": -0.14, "C14": 0.03, "O18": -1.02}, "work_function_eV": {"clean": 5.33, "with_it": 4.4}, "d_band_centre_of_the_bonded_atoms_when_clean_eV": -1.46, "moment_of_the_cell_μB": {"clean": 41.45, "with_it": 40.25}, "largest_move_of_a_slab_atom_Å": 0.14, "wavenumbers_cm-1": "863i 84 98 140 152 186 219 253 265 295 310 332 362 372 395 399 429 461 567 582 649 666 691 813 829 860 882 925 1006 1009 1031 1050 1082 1135 1161 1173 1190 1204 1224 1344 1349 1380 1398 1429 1440 1489 2613 2765 2925 2971 2998 3008 3021 3030", "structure_Å": "C1 0.00 0.00 1.43; H2 -0.77 0.65 1.94; C3 0.13 -1.28 2.03; H4 -0.62 -1.63 2.75; C5 1.28 -2.14 1.79; H6 2.29 -1.65 1.86; C7 1.21 -3.53 2.16; H8 0.26 -3.86 2.61; C9 2.39 -4.29 2.56; O10 3.55 -4.01 2.04; C11 2.20 -5.40 3.41; H12 1.58 -6.16 2.27; H13 1.29 -5.38 4.02; C14 3.37 -6.17 3.95; H15 3.11 -7.22 4.15; H16 4.22 -6.13 3.24; H17 3.74 -5.74 4.90; O18 1.18 -6.58 1.27; Ni(s) -0.16 -1.58 0.06; Ni(s) -1.32 0.57 0.00; Ni(s) 1.15 0.64 0.07; Ni(s) 1.10 -3.68 0.13; Ni(s) 2.40 -1.55 0.01; Ni(s) 3.65 -3.71 0.13; Ni(s) 2.39 -5.85 -0.03; Ni(s) 1.14 -8.06 0.07; Ni(s) -0.13 -5.83 0.09"}}, "run_times": ["a search for a fragment's poses with the learned potential PET-MAD (81 atoms): 855 s on 16 vCPUs (AMD EPYC).", "a search for a step's saddles with the learned potential PET-MAD (82 atoms): 1,573 s on 16 vCPUs (AMD EPYC).", "rev-vdW-DF2 search for a saddle and its ends in our DFT code, with the learned potential PET-MAD choosing the steps, 2 runs (82 atoms): 590 to 1,393 s each on 16 vCPUs (AMD EPYC).", "rev-vdW-DF2 relaxation of a slab in our DFT code (64 atoms): 78 s on 16 vCPUs (AMD EPYC).", "rev-vdW-DF2 single point on a slab in our DFT code, with a search for lower electronic states, 3 runs (64 to 82 atoms): 123 to 370 s each on 16 vCPUs (AMD EPYC, Intel Xeon).", "r²SCAN+rVV10 single point on a slab in our DFT code, with a search for lower electronic states, 2 runs (64 to 82 atoms): 806 to 859 s each on 16 vCPUs (AMD EPYC, Intel Xeon).", "optB88-vdW single point on a slab in our DFT code, with a search for lower electronic states, 2 runs (64 to 82 atoms): 312 to 463 s each on 16 vCPUs (Intel Xeon).", "RPBE single point on a slab in our DFT code, with a search for lower electronic states, 2 runs (64 to 82 atoms): 187 to 273 s each on 16 vCPUs (Intel Xeon).", "searches for saddles and their ends with a learned potential, and not DFT (82 atoms): 14 s on one shared H100.", "rev-vdW-DF2 force constants of an adsorbate by finite differences in our DFT code, 3 runs (82 atoms): 786 to 1,545 s each on 16 vCPUs (AMD EPYC, Intel Xeon)."]}